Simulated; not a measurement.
{"formula": "RbFeS2", "space_group": "Immm", "property": "effective masses", "method": {"name": "r²SCAN+rVV10 without spin–orbit coupling or phonons, as the bare bands' conductivity masses, averaged over each edge's carriers at 300 K", "program": "The DFT code and BoltzTraP2 26.3.1", "known_error": "We have no test on magnets or on bands as narrow as its electrons', whose masses depend strongly on the functional, and whose real carriers often hop as small polarons."}, "notes": ["A carrier's mass is the harmonic mean over directions.", "The distance to the next band is the least at one k-point, among the states within 0.1 eV of the edge.", "The moments are held in their order, which a real crystal may have lost at 300 K. Another order, even of nearly the same energy, can halve or double a heavy mass.", "Coordinates of k are in the reciprocal axes of the conventional cell.", "The remaining notes are on the crystal's structure and ground state.", "A real form can lie above another if it is made at high pressure or temperature. DFT can also misrank two forms, as r²SCAN puts rutile above anatase, and hcp Co above bcc.", "Without a U, the gap in r²SCAN+rVV10 of a compound with moments on an open d shell can be several times too narrow.", "r²SCAN+rVV10 can choose the wrong magnetic order, or give one to a crystal that really has none."], "caution": "Some of these results are doubtful; see the notes after them.", "structure": {"cell": {"a": 5.386, "b": 6.854, "c": 11.232}, "sites": [["Rb", "4i", 0, 0, 0.3282], ["Fe", "4e", 0.2492, 0, 0], ["S", "4g", 0, 0.257, 0], ["S", "4j", 0.5, 0, 0.1583]], "relaxed_in": "r²SCAN+rVV10", "starting_structure": "a calculated one from the Materials Project"}, "values": {"electron_mass_mₑ": 6.6, "electron_masses_by_direction_mₑ": {"along a": 2.9, "along b": 12, "along c": 48}, "electron_density_of_states_mass_mₑ": 9.1, "effective_density_of_conduction_states_at_300_K_per_cm3": 6.9e+20, "conduction_bottom_at": "Γ", "distance_to_the_next_conduction_band_of_its_spin_eV": 0.01, "hole_mass_mₑ": 1.2, "hole_masses_by_direction_mₑ": {"along b": 0.69, "along a": 1.0, "along c": 8.9}, "hole_density_of_states_mass_mₑ": 2.6, "effective_density_of_valence_states_at_300_K_per_cm3": 1.1e+20, "valence_top_at": "zone-boundary point k = (0.5, 0, 0.5)", "distance_to_the_next_valence_band_of_its_spin_eV": 0.2}, "ground_state": {"method": "r²SCAN+rVV10", "program": "dft", "energy_above_hull_meV_per_atom": 8, "magnetic_order": "antiferromagnetic"}, "notes_on_the_results": {"notes": ["HSE06 puts the conduction bottom at zone-boundary point k = (0, 0, 1), so the electrons' masses may differ from these.", "The gap of these bands, 1.29 eV, is well under HSE06's, 2.42, but HSE06 can overstate the gaps of such compounds, so either may be the nearer.", "The remaining notes are on the crystal's structure and ground state.", "The crystal lies 8 meV per atom above another structure of this formula, one from the Materials Project in space group C2/c."]}, "run_times": {"this_property": ["r²SCAN+rVV10 single point with band energies, 5 runs (8 atoms, 240 k-points, spin-polarised): from 14 s (bands at 51 k-points) to 37 s (bands at 280 k-points) on 16 vCPUs (AMD EPYC), summing to 2.4 min.", "BoltzTraP2, band interpolation and Boltzmann transport (8 atoms, 12 bands, 546 irreducible k-points): 7 s on 4 vCPUs (AMD EPYC).", "Together these used 39 vCPU-minutes."]}}